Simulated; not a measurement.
{"formula": "PrH2", "space_group": "Fm-3m", "property": "relaxed structure and ground state", "method": {"name": "PBE", "program": "our DFT code", "in_general": "The crystal is relaxed with density functional theory in our DFT code, a plane-wave PAW code, using PBE, a GGA functional, with spin. DFT starts from a learned potential's guess (PET-MAD or PET-OMat) where that lies near the starting structure, and from the starting structure too where the guess goes far. A few collinear magnetic orders are tried wherever a moment survives, and the relaxation keeps the starting symmetry unless such an order lowers it. All this is at 0 K, for perfectly ordered crystals, without zero-point energy, spin–orbit coupling, a Hubbard U or long-range dispersion forces.", "caveats": ["Holding 4f in the core can leave false steps in formation energy against La and Lu, which keep it in the valence. We haven't measured them in PBE. A frozen 4f shell overstates the lanthanides' contraction. In our r²SCAN tests against measured cells, insulators' volumes were typically 2% too large with Pr or Nd and 1 to 2% too small with Dy to Tm, against 0.5% too large with Y, La or Lu.", "Our PAW files hold the 4f electrons of Pr in the core, as those of a trivalent ion, so its 4f moments and levels are left out unless a method treats that shell by name."]}, "notes": ["Pr is calculated as trivalent, with its 4f electrons held in the core, so their moment and levels are left out. Its PAW file is pslibrary's, regenerated by Quantum ESPRESSO 7.5's atomic code with an added f projector that was set by agreement with VASP.", "Holding 4f in the core can leave false steps in formation energy against La and Lu, which keep it in the valence. We haven't measured them in PBE. A frozen 4f shell overstates the lanthanides' contraction. In our r²SCAN tests against measured cells, insulators' volumes were typically 2% too large with Pr or Nd and 1 to 2% too small with Dy to Tm, against 0.5% too large with Y, La or Lu."], "structure": {"cell": {"a": 5.562}, "sites": [["Pr", "4a", 0, 0, 0], ["H", "8c", 0.25, 0.25, 0.25]], "relaxed_in": "PBE", "starting_structure": "a measured one, of the deuterated compound, from the Crystallography Open Database", "before_relaxation": {"space_group": "Fm-3m", "cell": {"a": 5.491}, "sites": [["Pr", "4a", 0, 0, 0], ["H", "8c", 0.25, 0.25, 0.25]]}}, "values": {"volume_Å3_per_atom": 14.34, "density_g_per_cm3": 5.52, "formation_energy_eV_per_atom": -0.608, "band_gap_eV": 0.0, "magnetic_order_without_4f_moments": "none"}, "measured": ["Measured at an unlisted temperature: a = 5.491 Å (Arons and Cable, Solid State Communications 55, 835, 1985; COD 1537670). That crystal had deuterium in place of hydrogen. The relaxed volume is 3.9% larger."], "notes_on_the_results": {"notes": ["Relaxed PrH₂: space group Fm-3m, 3 atoms in the primitive cell, 14.34 Å³ per atom, 5.52 g/cm³", "Neighbours: Pr has 8 H at 2.41 Å and 12 Pr at 3.93 Å [PrH₈ cube]. H has 4 Pr at 2.41 Å.", "Formation energy: −0.608 eV per atom, from double hcp Pr (space group P6_3/mmc) and H₂ molecules.", "Magnetism: no moments. No lower state came from starting with parallel spins. Pr's 4f moment is left out, since its 4f electrons are held in the core.", "Band gap (PBE): none, so it is a metal. The density of states at the Fermi level, averaged over about 0.1 eV, is 0.28 per eV per atom."]}, "run_times": {"this_calculation": ["Our DFT code, PBE single point, 4 runs (3 atoms): from 1 s (9×9×9 k-mesh, light settings) to 3 s (6×6×6 k-mesh, spin-polarised) on 4 vCPUs, summing to 8 s.", "Our DFT code, PBE relaxation, 2 runs (3 atoms): 4 s (1,024 k-points, 5 steps) and 4 s (17×17×17 k-mesh, 2 steps) on 4 vCPUs (Intel Xeon).", "Our DFT code, PBE single point with band energies (3 atoms, 1,024 k-points, bands at 177 k-points): 2 s on 4 vCPUs (AMD EPYC).", "Together these used 72 vCPU-seconds."]}}